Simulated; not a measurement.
{"formula": "Mg6PdO8", "space_group": "Fm-3m", "property": "band gap", "method": {"name": "HSE06, without phonons or spin–orbit coupling, but for the values that name the coupling", "program": "dft", "known_error": "We have no test on such crystals, and in our tests on nine compounds of Pd, Pt or Ir without moments, none an oxide, fluoride or chloride, HSE06 missed the measured gap by 0.3 eV on average, either way."}, "notes": ["If this gap lies between the filled and the empty d levels of Pd, excitations within that shell can absorb light far below it.", "HSE06's band edges were sought on its k-mesh, at points where the ground state's bands lie at or near their edges, and where its own levels pointed to a narrower gap. So a place that symmetry doesn't fix is usually taken from those bands, and is only rough.", "Coordinates of k are in the reciprocal axes of the conventional cell."], "structure": {"cell": {"a": 8.429}, "sites": [["Mg", "24d", 0, 0.25, 0.25], ["Pd", "4a", 0, 0, 0], ["O", "8c", 0.25, 0.25, 0.25], ["O", "24e", 0.2377, 0, 0]], "relaxed_in": "r²SCAN", "starting_structure": "a guess, made by putting other elements into another crystal's structure, and relaxing or resizing it with learned potentials"}, "values": {"band_gap_eV": 3.96, "gap_type": "indirect", "valence_top_at": "near k = (0.5, 0, 0)", "conduction_bottom_at": "X", "least_direct_gap_eV": 4.01, "least_direct_gap_at": "X", "band_gap_with_spin_orbit_eV": 3.9}, "ground_state": {"method": "r²SCAN", "program": "dft", "energy_above_hull_meV_per_atom": 0, "band_gap_eV": 2.57, "magnetic_order": "none"}, "notes_on_the_results": {"notes": ["The gap with spin–orbit coupling is HSE06's, less the 0.06 eV that the coupling takes from the gap in r²SCAN on this structure."]}, "run_times": {"this_property": ["HSE06 single point (15 atoms, 4×4×4 k-mesh): 11 s on 16 vCPUs (AMD EPYC).", "r²SCAN+SOC single point with band energies (15 atoms, 4×4×4 k-mesh, with a search for the band edges over many further k-points): 7 s on 16 vCPUs (AMD EPYC).", "Together these used 4.8 vCPU-minutes.", "Of these, the runs added for a study of the band edges with spin–orbit coupling (methods run: r²SCAN+SOC) used 1.9 vCPU-minutes.", "A calculation may also rest on runs that weren't added for it."]}}